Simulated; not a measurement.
{"formula": "ScCu3", "space_group": "R-3m", "property": "plasma frequency and Fermi velocity", "method": {"name": "r²SCAN", "program": "The DFT code and BoltzTraP2 26.3.1", "known_error": "In our tests on 28 metals, its plasma frequencies missed the measured ones by 13% in the median and were mostly too high, most of all in the magnets Fe and FeSn, at 1.7 and 2.6 times the measured."}, "notes": ["BoltzTraP2 interpolated the bands from 968 irreducible k-points. The sums over the Fermi surface are at 300 K, without spin–orbit coupling. The plasma frequency is Drude's, unscreened. All electrons are taken to have one mean free path λ, which isn't calculated. Correlations that make electrons heavier are left out."], "values": {"plasma_frequency_eV": 4.27, "rms_fermi_velocity_1e5_m_per_s": 3.84, "resistivity_times_mean_free_path_1e-16_ohm_m2": 11.3, "lowest_plasma_frequency_eV": 4.06, "highest_plasma_frequency_eV": 4.66, "resistivity_times_mean_free_path_along_best_axis_1e-16_ohm_m2": 10.1, "resistivity_times_mean_free_path_along_worst_axis_1e-16_ohm_m2": 12.0}, "structure": {"cell": {"a": 4.915, "c": 24.341}, "sites": [["Sc", "3a", 0, 0, 0], ["Sc", "6c", 0, 0, 0.1413], ["Cu", "3b", 0, 0, 0.5], ["Cu", "6c", 0, 0, 0.3329], ["Cu", "18h", 0.1657, 0.8343, 0.2498]], "relaxed_in": "r²SCAN", "starting_structure": "a calculated one from the Open Quantum Materials Database"}, "ground_state": {"method": "r²SCAN", "program": "dft", "energy_above_hull_meV_per_atom": 32, "magnetic_order": "none"}, "notes_on_the_results": {"notes": ["The plasma frequency is 4.06 eV in the ab plane and 4.66 along c, with a root mean square of 4.27. On their own k-mesh, these sums have 0.67 states per eV and atom at the Fermi level.", "The resistivity times λ is 12.0 × 10⁻¹⁶ Ω m² in the ab plane and 10.1 along c, with a harmonic mean of 11.3."]}, "run_times": {"this_property": ["r²SCAN single point with band energies (12 atoms, 256 k-points, bands at 58 k-points): 41 s on 4 vCPUs (Intel Xeon).", "r²SCAN single point with band energies, 7 runs (12 atoms, 256 k-points): from 9 s (bands at 132 k-points) to 35 s (bands at 320 k-points) on 16 vCPUs (Intel Xeon), summing to 2.5 min.", "BoltzTraP2, band interpolation and Boltzmann transport, 4 runs (12 atoms, 10 bands): from 4 s (132 irreducible k-points) to 9 s (968 irreducible k-points) on 4 vCPUs (AMD EPYC), summing to 23 s.", "Together these used 44 vCPU-minutes."]}}